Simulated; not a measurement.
{"formula": "AgCuOTe", "space_group": "P4/nmm", "property": "electric field gradients and quadrupole couplings", "method": {"name": "r²SCAN", "program": "dft", "known_error": "In our tests on 74 crystals, none a known magnet or with a U, 83 quadrupole couplings lay typically 10% from the measured ones, but small ones can be far off, and in four salts with nearly degenerate d orbitals Fe's Mössbauer splittings were mostly 1.6 to 3 times too large."}, "notes": ["The gradients are for atoms at rest. Vzz is the tensor's principal value of largest size. A coupling is the size of eQVzz/h, for the isotope's tabulated quadrupole moment Q (Stone, IAEA, INDC(NDS)-0833, 2021).", "Spin–orbit coupling is left out, which can move the gradients at and beside Te. In our tests it moved some heavy elements' by next to nothing, and Bi's in Bi₂Se₃ by over half.", "The gradients are those of the magnetic state, whose order, uneven filling of the orbitals or slight distortion can give a site a gradient or an asymmetry that the structure's symmetry forbids. Where it makes a site's atoms differ, the largest is given. An NQR line leaves out the hyperfine field of that order, which would split it.", "The remaining notes are on the crystal's structure and ground state.", "r²SCAN binds monovalent Cu in oxides too weakly against divalent Cu and the metal, by about 0.1 eV for each Cu atom in our test against measurement. So it makes Cu₂O unstable against CuO and Cu, though the real one is stable.", "r²SCAN can give a metal moments that are too large, or that the real one lacks, and can choose the wrong order."], "caution": "Some of these results are doubtful; see the notes after them.", "structure": {"origin_choice": 2, "cell": {"a": 3.807, "c": 10.79}, "sites": [["Ag", "2c", 0.25, 0.25, 0.4173], ["Cu", "2c", 0.25, 0.25, 0.9692], ["O", "2a", 0.75, 0.25, 0], ["Te", "2c", 0.25, 0.25, 0.6857]], "relaxed_in": "r²SCAN", "starting_structure": "a calculated one from the Open Quantum Materials Database"}, "values": {"sites": {"Ag": {"Vzz_1e21_V_per_m2": -2.9, "asymmetry": 0.11}, "Cu": {"Vzz_1e21_V_per_m2": -7.78, "asymmetry": 0.07, "Vzz_axis": "along c", "isotope": "63Cu", "quadrupole_coupling_size_MHz": 41.4, "highest_NQR_line_MHz": 20.7}, "O": {"Vzz_1e21_V_per_m2": -8.75, "asymmetry": 0.0, "isotope": "17O", "quadrupole_coupling_size_MHz": 5.42, "highest_NQR_line_MHz": 1.63}, "Te": {"Vzz_1e21_V_per_m2": -30.8, "asymmetry": 0.02}}}, "ground_state": {"method": "r²SCAN", "program": "dft", "energy_above_hull_meV_per_atom": 177, "magnetic_order": "antiferromagnetic"}, "notes_on_the_results": {"notes": ["By Löwdin's projections, Cu's d orbitals hold 9.31 electrons, and dxy + dx²−y² − (dxz + dyz)/2 − dz² is −0.52, with z along the axis of Vzz. These counts move charge from anions to cations, so they compare only between sites with like neighbours, and to about 0.03 electron. A positive imbalance makes Vzz more positive, but uneven p orbitals, which aren't counted, often outweigh it.", "At Ag, O and Te, a coarser mesh of k-points may change the gradient by up to a quarter, or by 0.04 × 10²¹ V/m² where it is small.", "The remaining notes are on the crystal's structure and ground state.", "The crystal's relaxation moved far from the starting structure."]}, "run_times": {"this_property": ["r²SCAN single point with electric field gradients, 2 runs (16 atoms, spin-polarised): 33 s (600 k-points) and 36 s (294 k-points) on 16 vCPUs (AMD EPYC).", "r²SCAN single point (16 atoms, 294 k-points, spin-polarised): 38 s on 16 vCPUs (AMD EPYC).", "Together these used 29 vCPU-minutes."]}}